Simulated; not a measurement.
{"formula": "Li3Pb", "space_group": "Fm-3m", "property": "relaxed structure and formation energy", "method": {"name": "r²SCAN", "program": "our DFT code", "known_error": "On alloys and other crystals with few anions or none in our tests, it missed measured formation enthalpies by 0.05 eV per atom and volumes by 1.5% on average. Its competing phases and elements may have used one too. Put on one zero, their energies agreed within 0.13 meV per atom in nine of ten, but about one magnetic run in fifty ended in another state."}, "notes": ["A learned potential took the relaxation's first steps, and DFT finished it. No distortion of lower symmetry was looked for, except any that an order of spins or orbitals brings, so the crystal may be unstable against one.", "The values with spin–orbit coupling rest on a further run, with no atom moved. All the others leave it out. In our tests on six compounds, our DFT code and VASP differed by 0.01 eV per atom on average in the coupling's effect on the formation energy.", "The hull is built from a list of measured and predicted phases of these elements, in the same method. Most of those were relaxed by a learned potential and then loosely by DFT, which in a few left the potential's cell as it was.", "Without spin–orbit coupling, which lowers free atoms of Tl, Pb, Bi and Po, the cohesive energy is too high.", "The states at the Fermi level are averaged over about 0.1 eV.", "A label such as Li1 counts that element's sites, in the structure's order.", "The formation energy is relative to bcc Li and fcc Pb.", "Our list of phases has no other structure of this formula, so none was compared."], "structure": {"cell": {"a": 6.665}, "sites": [["Li", "4a", 0, 0, 0], ["Li", "8c", 0.25, 0.25, 0.25], ["Pb", "4b", 0.5, 0.5, 0.5]], "relaxed_in": "r²SCAN", "before_relaxation": {"source": "a measured one from the Crystallography Open Database", "space_group": "Fm-3m", "cell": {"a": 6.687}, "sites": [["Li", "4a", 0, 0, 0], ["Li", "8c", 0.25, 0.25, 0.25], ["Pb", "4b", 0.5, 0.5, 0.5]]}}, "values": {"formation_energy_eV_per_atom": -0.387, "energy_above_hull_meV_per_atom": 1, "cohesive_energy_eV_per_atom": 2.27, "band_gap_eV": 0.0, "states_at_fermi_level_per_eV_per_atom": 0.31, "unenhanced_sommerfeld_coefficient_mJ_per_K2_per_mol_of_atoms": 0.74, "density_g_per_cm3": 5.12, "volume_Å3_per_atom": 18.5, "magnetic_order": "none", "formation_energy_with_spin_orbit_eV_per_atom": -0.416, "band_gap_with_spin_orbit_eV": 0.0, "states_at_fermi_level_with_spin_orbit_per_eV_per_atom": 0.3, "dimensions_of_bonding": 3, "is_polar": false, "nearest_neighbours_Å": {"Li–Li": 2.89, "Li–Pb": 2.89}, "neighbours": {"Li1": "8 Li at 2.89 Å and 6 Pb at 3.33 Å", "Li2": "10 Li (4 at 2.89 and 6 at 3.33 Å) and 4 Pb at 2.89 Å", "Pb": "14 Li (8 at 2.89 and 6 at 3.33 Å)"}, "lowest_mixture_of_other_formulas": [{"formula": "Li8Pb3", "space_group": "C2/m", "share_of_atoms": 0.55, "formation_energy_eV_per_atom": -0.395, "structure_is_from": "the Materials Project"}, {"formula": "Li7Pb2", "space_group": "P-3m1", "share_of_atoms": 0.45, "formation_energy_eV_per_atom": -0.381, "structure_is_from": "the Materials Project"}], "energy_above_that_mixture_meV_per_atom": 1}, "measured": ["Measured at an unlisted temperature: a = 6.687 Å (Zalkin and Ramsey, Journal of Physical Chemistry 60, 234, 1956; COD 1523128). The relaxed volume is 1.0% smaller.", "Measured: density 5.06 g/cm³ (β-Li3Bi type, X-ray density, X-ray diffraction).", "Measured: volume 18.69 Å³/atom (diffraction)."], "notes_on_the_results": {"notes": ["The relaxed crystal is itself among the listed phases, one from the Materials Project, and the Materials Project or the COD lists a sample in its space group.", "No lower state came from starting with parallel or opposed spins."]}, "run_times": {"relaxation_and_ground_state": ["Our DFT code, r²SCAN single point, 7 runs: from 4 s (4 atoms, 432 k-points, spin-polarised, light settings) to 7 s (8 atoms, 256 k-points, spin-polarised, light settings) on 4 vCPUs (AMD EPYC), summing to 38 s.", "Our DFT code, r²SCAN relaxation, 2 runs (4 atoms): 6 s (8×8×8 k-mesh, 4 steps) and 13 s (14×14×14 k-mesh, 5 steps) on 4 vCPUs (AMD EPYC).", "Our DFT code, r²SCAN single point with band energies (4 atoms, 9×9×9 k-mesh, bands at 108 k-points): 6 s on 4 vCPUs (AMD EPYC).", "Our DFT code, r²SCAN single point with density of states (4 atoms, 12×12×12 k-mesh): 6 s on 4 vCPUs (AMD EPYC).", "Our DFT code, r²SCAN+SOC single point with density of states (4 atoms, 12×12×12 k-mesh): 6 s on 16 vCPUs (AMD EPYC).", "Together these used 6.2 vCPU-minutes."]}}